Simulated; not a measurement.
{"formula": "AgSbF6", "space_group": "Fm-3m", "property": "phonon spectrum", "method": {"name": "harmonic phonons by finite displacements in r²SCAN", "program": "Our DFT code for the forces and phonopy 4.13 for the interpolation, with our own scripts for the force constants and sums", "known_error": "In our tests of r²SCAN, 11 of 136 crystals with a measured structure had an imaginary mode, and in 7 crystals whose lowest mode was at 20i to 73i cm⁻¹, VASP's lay within 9 cm⁻¹ of it."}, "notes": ["The force constants are from frozen waves at 6 distinct wavevectors, on a superlattice that is at least 17 Å across.", "The LO–TO splitting is from Born charges and ε∞ found by perturbation theory in our DFT code with r²SCAN.", "The optical frequencies at Γ are without the shift of the longitudinal modes.", "The zone's boundary is listed only where a wave doubles the cell.", "The dispersion's lines are in the reciprocal axes of the conventional cell, and run from Γ up to the wave that doubles the primitive cell. A point with * is interpolated, which is least sure for the lowest branches, and can make a real mode imaginary. At ζ = 0 the longitudinal modes have their shift for that direction.", "A negative frequency is an imaginary one.", "The values leave out spin–orbit coupling.", "The remaining notes are on the crystal's structure and ground state.", "r²SCAN puts Cu's and Ag's filled d levels too high, so such a compound's gap is typically 1 to 2 eV too narrow, and can close."], "caution": "Some of these results are doubtful; see the notes after them.", "values": {"has_imaginary_modes": true, "most_imaginary_frequency_cm-1": -33, "most_imaginary_at": "Γ", "highest_frequency_cm-1": 667, "optical_frequencies_at_gamma_cm-1": [-33, -33, -33, 104, 104, 104, 156, 156, 156, 255, 255, 255, 260, 260, 260, 541, 541, 607, 626, 626, 626], "highest_longitudinal_frequency_at_gamma_cm-1": 666, "frequencies_at_zone_boundary_cm-1": {"X": [-32, 14, 14, 17, 17, 26, 106, 106, 109, 158, 159, 159, 249, 249, 257, 266, 266, 283, 541, 591, 601, 629, 629, 635], "L": [-23, -12, -12, 51, 51, 76, 91, 91, 102, 154, 159, 159, 252, 252, 257, 260, 260, 283, 557, 557, 605, 616, 616, 667]}, "dispersion_cm-1": {"(ζ, 0, 0)": {"ζ = 0": [-33, -33, -33, 0, 0, 0, 104, 104, 123, 156, 156, 156, 255, 255, 255, 260, 260, 281, 541, 541, 607, 626, 626, 666], "ζ = 1/4*": [-32, -29, -29, 5, 5, 39, 104, 104, 115, 156, 156, 156, 254, 254, 255, 262, 262, 280, 541, 547, 606, 627, 627, 663], "ζ = 1/2": [-32, -19, -19, 10, 10, 66, 98, 105, 105, 157, 157, 157, 251, 251, 256, 264, 264, 280, 541, 563, 604, 628, 628, 653], "ζ = 3/4*": [-32, 9, 9, 13, 13, 49, 103, 106, 106, 158, 158, 158, 249, 249, 257, 266, 266, 282, 541, 582, 602, 629, 629, 642], "ζ = 1": [-32, 14, 14, 17, 17, 26, 106, 106, 109, 158, 159, 159, 249, 249, 257, 266, 266, 283, 541, 591, 601, 629, 629, 635]}, "(ζ, ζ, 0)": {"ζ = 0": [-33, -33, -33, 0, 0, 0, 104, 104, 123, 156, 156, 156, 255, 255, 255, 260, 260, 281, 541, 541, 607, 626, 626, 666], "ζ = 1/4*": [-30, -28, -26, 8, 33, 44, 99, 105, 115, 156, 156, 157, 254, 254, 254, 259, 263, 280, 544, 549, 606, 622, 627, 665], "ζ = 1/2": [-22, -17, -14, 16, 52, 70, 91, 99, 106, 156, 158, 160, 251, 252, 253, 261, 271, 279, 555, 557, 604, 616, 630, 658], "ζ = 3/4*": [-26, 7, 13, 23, 35, 47, 100, 103, 108, 158, 158, 160, 250, 250, 254, 264, 272, 279, 548, 574, 602, 624, 633, 644], "ζ = 1": [-32, 14, 14, 17, 17, 26, 106, 106, 109, 158, 159, 159, 249, 249, 257, 266, 266, 283, 541, 591, 601, 629, 629, 635]}, "(ζ, ζ, ζ)": {"ζ = 0": [-33, -33, -33, 0, 0, 0, 104, 104, 123, 156, 156, 156, 255, 255, 255, 260, 260, 281, 541, 541, 607, 626, 626, 666], "ζ = 1/8*": [-31, -30, -30, 17, 17, 26, 103, 103, 121, 156, 156, 156, 254, 254, 256, 260, 260, 281, 543, 543, 606, 625, 625, 666], "ζ = 1/4*": [-28, -25, -25, 33, 33, 49, 99, 99, 115, 155, 158, 158, 253, 253, 256, 260, 260, 281, 549, 549, 606, 622, 622, 667], "ζ = 3/8*": [-25, -17, -17, 46, 46, 67, 94, 94, 108, 155, 159, 159, 252, 252, 257, 260, 260, 282, 554, 554, 605, 618, 618, 667], "ζ = 1/2": [-23, -12, -12, 51, 51, 76, 91, 91, 102, 154, 159, 159, 252, 252, 257, 260, 260, 283, 557, 557, 605, 616, 616, 667]}}, "density_of_states": {"bin_width_cm-1": 40, "percent_of_modes": [9, 6, 12, 12, 0, 0, 22, 3, 0, 0, 0, 0, 0, 6, 3, 13, 4], "percent_imaginary": 10.0}, "mean_frequency_cm-1": null, "zero_point_energy_meV_per_atom": null, "vibrational_entropy_J_per_K_mol_atoms": null, "isochoric_heat_capacity_J_per_K_mol_atoms": null}, "structure": {"cell": {"a": 8.64}, "sites": [["Ag", "4a", 0, 0, 0], ["Sb", "4b", 0.5, 0.5, 0.5], ["F", "24e", 0.2802, 0, 0]], "relaxed_in": "r²SCAN", "starting_structure": "a calculated one from the Open Quantum Materials Database"}, "ground_state": {"method": "r²SCAN", "program": "our DFT code", "energy_above_hull_meV_per_atom": 19, "magnetic_order": "none"}, "notes_on_the_results": {"notes": ["There are imaginary modes at 6 of the 6 wavevectors that were calculated. The lowest calculated mode is 33i cm⁻¹ at Γ. It has 100% of its kinetic energy on F. F moves furthest. So the crystal would distort at 0 K, unless zero-point motion prevents it. Heat can make such a structure stable, which harmonic phonons can't show.", "The sums over the modes don't count as values, since they need every mode to be real. With every imaginary mode, which is 10.0% of all, taken as a real one of the same size, the sums over the zone give a mean frequency of 256 cm⁻¹, a zero-point energy of 47.6 meV per atom, and at 298 K an entropy of 35.7 and a heat capacity of 20.9 J/(K·mol of atoms). The lowest gap in the spectrum runs from 76 to 91 cm⁻¹.", "The remaining notes are on the crystal's structure and ground state.", "The crystal lies 19 meV per atom above another structure of this formula, a measured one (COD 1509330) in space group Ia-3."]}, "run_times": {"this_property": ["Our DFT code, r²SCAN single point (8 atoms, 256 k-points): 5 s on 4 vCPUs (AMD EPYC).", "Our DFT code, r²SCAN single point, 21 runs: from 11 s (8 atoms, 256 k-points) to 1.8 min (32 atoms, 64 k-points) on 16 vCPUs, summing to 13 min.", "Our DFT code, r²SCAN DFPT permittivity and Born charges with their ground state (8 atoms, 5×5×5 k-mesh, further k-points of its own for the field's response): 11 s on 4 vCPUs (AMD EPYC).", "phonopy, phonon spectrum and thermal properties from given force constants (8 atoms): 2 s on 4 vCPUs (AMD EPYC).", "phonopy, phonon density of states from given force constants (8 atoms): 2 s on 4 vCPUs (AMD EPYC).", "phonopy, phonon dispersion from given force constants (8 atoms): 1 s on 4 vCPUs (AMD EPYC).", "Together these used 3.5 vCPU-hours."]}}